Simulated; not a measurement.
{"material": "amorphous SiO₂/largely crystalline HfO₂ with an oxide layer of 75% Al and 25% Lu", "family": "dipole layers between amorphous silica and largely crystalline hafnia", "design": {"dopant": "Al", "codopant": "Lu", "share": 25}, "added_cations_1e14_per_cm2": {"Al": 5.44, "Lu": 1.81}, "method": "Learned potentials made this structure. NEP89 quenched the two films, and PET-MAD relaxed them, and then, with every mass set to 25 u, melted the middle of the stack at 5000 K, held it at 3200 K for 4.5 ps, cooled it to 1400 K in 9 ps and then to 100 K, and relaxed it. r²SCAN at 500 eV (PAW, Γ point, dipole correction) then relaxed it for up to 12 steps, towards 0.12 eV/Å. Atoms tagged 0 stayed where the potentials put them, and those tagged 2 moved as one body. The undoped stacks' and crystalline oxides' values were calculated beforehand in the DFT code, with the same PAW files. A threshold shift is the vacuum step of a blank, which is the same stack with a layer of HfO₂, less this stack's.", "check_against_measurements": "This method missed its check: for six elements, differences between mean shifts were 0.32 V off, where 0.25 was allowed and predicting no change gives 0.44. That supports a large change's direction, and not its size. The other quantities are unchecked. Measured with Al alone, in other stacks: +40 mV for each 10¹⁴/cm² (Suarez-Segovia et al., IEEE Electron Device Letters), and +0.12 V for 0.56 nm of its oxide (Zheng et al., IEEE Transactions on Electron Devices, 2022). No measured shift was compared for Lu.", "limits": "There is no silicon channel, gate metal or fixed charge, and the layer was put at the interface by hand. The potentials have no explicit long-range electrostatics. PET-MAD's energies favour large dipoles more than r²SCAN's do, so it probably exaggerates differences between layers. The slab's free faces can set its gap. The melt's height is fixed by an assumed volume for each oxide, which the added thickness mostly repeats.", "note": "This is one small glass. Its step scatters from glass to glass by 0.6 to 1.2 V, depending on the layer, so only the mean of many is a prediction. A state's shares are as the DFT code divides it among the atoms, and another division would give other shares.", "zero_of_the_shifts": "The blank only adds HfO₂ to HfO₂, which should shift nothing, yet its vacuum step lies 0.26 ± 0.05 V from that of the stack with no layer, for an unknown cause. So the zero of these shifts is unsure by about that much, and those from the blank were mostly more negative than the measured ones. This layer's mean shift is negative from the blank and positive from the stack with no layer, so the calculation doesn't show which way it moves a threshold.", "threshold_shift_of_all_cells_V": {"mean": -0.041, "standard_error": 0.077, "cells": 127, "mean_from_the_stack_with_no_layer": 0.223}, "r2SCAN": {"vacuum_step_hafnia_less_silica_eV": -1.846, "slab_gap_eV": 4.299, "highest_filled_state_shares": {"O": 0.94, "Si": 0.01, "Hf": 0.03, "Al": 0.02, "Lu": 0.0}, "lowest_empty_state_shares": {"O": 0.4, "Si": 0.0, "Hf": 0.6, "Al": 0.0, "Lu": 0.0}, "threshold_shift_V": 0.055, "largest_force_left_eV_per_angstrom": 0.115, "dopants": {"Al": {"effective_coordination_number": 4.3, "oxygen_bond_angstrom": 1.811, "share_of_its_oxygens_on_Si": 0.38, "share_of_its_oxygens_on_Hf": 0.57}, "Lu": {"effective_coordination_number": 4.86, "oxygen_bond_angstrom": 2.164, "share_of_its_oxygens_on_Si": 0.4, "share_of_its_oxygens_on_Hf": 0.5}}, "Si_O_Si_bridges": 42, "oxygens_on_one_Si": 12, "O_O_bonds": 0}, "structure_from_the_learned_potentials": {"cell_angstrom": [10.5, 10.5, 29.0], "elements": "O O Si O Si O Si O O O O Si O Si O O Si O O O O O O Si O O O O Si O O O Si Si Si O O Si O O Si O Si O O Si Si O O Si O Si Si O Si Si O O O O O O O O O O O Si O O Si Si Hf O O Hf O Hf Hf O O O O O O Hf O Hf O O O O O Hf Hf O Hf Hf O O Hf Hf O O Hf Hf Hf O O Hf O Hf O O O O O O Hf Hf O O O Hf O Hf O O O O O O O O O O O O Hf O O O Hf Hf Al O O O O O Al Al O O Al Al O O O Lu O Al O Lu", "tags": "11100011000100101010111111001111011110100100110001010000101110011011010122222211221222221121222212211121121121211122221212121121112111112112112111111111111111111111", "positions_angstrom": [[7.638, 2.973, 10.358], [3.903, 6.254, 10.754], [0.189, 5.411, 12.051], [10.055, 2.446, 9.147], [4.059, 4.326, 6.197], [10.076, 6.903, 7.989], [2.505, 7.058, 10.933], [1.495, 2.023, 13.382], [9.13, 8.247, 6.11], [6.52, 6.773, 7.952], [8.006, 0.011, 6.042], [4.625, 8.832, 11.301], [5.602, 4.932, 6.131], [1.937, 6.441, 5.889], [1.324, 7.26, 9.87], [5.473, 0.71, 6.78], [5.19, 5.648, 11.629], [7.048, 4.171, 8.184], [9.352, 6.191, 11.543], [9.766, 10.467, 7.895], [8.726, 0.611, 10.429], [5.516, 8.231, 10.072], [5.031, 10.395, 11.34], [5.461, 0.902, 12.505], [5.028, 2.71, 9.058], [1.599, 6.282, 12.011], [3.003, 5.303, 5.351], [2.064, 6.485, 7.515], [0.292, 1.29, 12.527], [4.632, 3.629, 19.816], [2.214, 3.217, 9.544], [7.968, 4.695, 16.74], [3.913, 1.186, 6.624], [8.055, 7.165, 11.54], [6.356, 3.565, 9.548], [4.682, 8.333, 12.91], [4.585, 5.529, 13.12], [9.46, 9.825, 6.405], [5.606, 4.41, 10.703], [7.665, 1.368, 8.237], [1.809, 9.397, 6.147], [8.04, 7.756, 10.002], [6.841, 5.403, 7.129], [6.835, 9.361, 8.156], [8.157, 8.296, 12.702], [0.775, 2.82, 10.186], [6.793, 7.977, 9.011], [0.389, 10.054, 5.622], [3.007, 0.001, 5.914], [8.172, 1.833, 11.378], [3.948, 2.685, 5.905], [3.476, 2.951, 8.586], [1.074, 7.456, 8.35], [0.328, 6.162, 5.584], [9.141, 1.09, 8.912], [9.542, 6.713, 6.462], [9.372, 2.123, 12.437], [3.537, 4.511, 7.678], [6.872, 1.57, 12.27], [5.859, 3.478, 17.669], [0.37, 4.105, 11.087], [3.166, 1.264, 8.069], [1.465, 8.93, 7.71], [0.943, 1.435, 11.03], [3.023, 8.604, 11.079], [2.218, 7.992, 5.385], [3.094, 10.429, 13.936], [6.52, 4.212, 16.278], [8.254, 5.712, 6.349], [5.792, 0.092, 13.913], [6.946, 0.243, 7.286], [3.013, 1.632, 13.734], [9.856, 8.776, 23.211], [2.853, 2.279, 21.642], [8.102, 4.683, 23.638], [8.105, 0.869, 22.123], [9.851, 2.281, 21.64], [4.604, 0.869, 22.126], [4.558, 5.064, 18.315], [8.051, 1.134, 19.944], [2.853, 7.527, 21.626], [1.104, 9.921, 23.643], [8.089, 6.373, 20.012], [8.108, 9.925, 23.644], [9.855, 5.0, 21.823], [6.355, 8.778, 23.215], [6.353, 10.254, 21.834], [1.106, 6.115, 22.106], [8.139, 3.675, 19.269], [0.85, 3.61, 19.291], [4.601, 9.925, 23.649], [9.955, 9.051, 17.858], [9.86, 7.527, 21.623], [2.855, 3.532, 23.224], [6.354, 3.536, 23.219], [8.102, 2.239, 23.595], [2.815, 2.569, 19.49], [9.853, 3.534, 23.222], [9.856, 10.254, 21.827], [2.87, 9.204, 18.103], [4.644, 10.168, 18.342], [8.507, 8.661, 14.615], [4.606, 2.237, 23.599], [2.908, 3.938, 17.985], [6.366, 7.698, 19.563], [1.104, 0.868, 22.122], [9.752, 2.439, 19.568], [1.058, 8.875, 19.783], [1.104, 7.479, 23.582], [9.857, 7.671, 19.491], [1.105, 4.677, 23.639], [1.278, 5.277, 18.069], [2.303, 7.264, 14.358], [4.668, 8.878, 19.888], [6.354, 5.001, 21.818], [8.107, 7.485, 23.577], [6.35, 2.28, 21.639], [2.856, 4.998, 21.825], [2.859, 7.769, 19.562], [8.105, 6.118, 22.104], [1.033, 5.416, 16.204], [4.606, 4.682, 23.64], [5.366, 5.434, 16.185], [2.854, 8.776, 23.214], [1.143, 1.135, 19.949], [8.299, 10.296, 18.042], [1.1, 2.234, 23.596], [4.613, 6.344, 19.975], [5.983, 8.673, 17.691], [10.274, 7.817, 14.864], [6.356, 7.53, 21.625], [6.477, 6.256, 18.145], [1.186, 6.397, 19.938], [2.931, 1.217, 17.981], [8.042, 10.27, 15.938], [9.838, 1.133, 18.028], [4.608, 7.484, 23.577], [4.496, 10.472, 16.173], [6.33, 2.426, 19.444], [2.854, 10.252, 21.83], [6.62, 6.428, 11.759], [4.656, 1.102, 19.903], [4.605, 6.116, 22.105], [1.076, 10.278, 18.298], [8.164, 5.325, 18.388], [8.054, 8.885, 19.495], [9.797, 6.088, 18.23], [6.533, 3.102, 15.141], [1.46, 10.464, 16.202], [3.332, 2.215, 15.194], [4.01, 6.915, 13.99], [0.793, 6.278, 14.759], [7.434, 7.438, 15.533], [4.735, 7.876, 15.324], [5.994, 7.201, 16.472], [2.945, 0.912, 16.248], [6.443, 0.9, 17.935], [0.082, 5.182, 13.619], [0.048, 10.339, 13.184], [6.368, 1.166, 15.722], [2.998, 6.462, 18.011], [4.569, 9.466, 14.524], [4.228, 1.948, 12.705], [1.305, 9.259, 14.462]]}, "structure_after_r2SCAN": {"cell_angstrom": [10.5, 10.5, 29.0], "elements": "O O Si O Si O Si O O O O Si O Si O O Si O O O O O O Si O O O O Si O O O Si Si Si O O Si O O Si O Si O O Si Si O O Si O Si Si O Si Si O O O O O O O O O O O Si O O Si Si Hf O O Hf O Hf Hf O O O O O O Hf O Hf O O O O O Hf Hf O Hf Hf O O Hf Hf O O Hf Hf Hf O O Hf O Hf O O O O O O Hf Hf O O O Hf O Hf O O O O O O O O O O O O Hf O O O Hf Hf Al O O O O O Al Al O O Al Al O O O Lu O Al O Lu", "tags": "11100011000100101010111111001111011110100100110001010000101110011011010122222211221222221121222212211121121121211122221212121121112111112112112111111111111111111111", "positions_angstrom": [[7.654, 2.924, 10.388], [3.911, 6.228, 10.853], [0.202, 5.34, 12.077], [10.055, 2.446, 9.147], [4.059, 4.326, 6.197], [10.076, 6.903, 7.989], [2.515, 7.052, 10.983], [1.643, 1.846, 13.378], [9.13, 8.247, 6.11], [6.52, 6.773, 7.952], [8.006, 0.011, 6.042], [4.685, 8.753, 11.368], [5.602, 4.932, 6.131], [1.937, 6.441, 5.889], [1.404, 7.297, 9.861], [5.473, 0.71, 6.78], [5.238, 5.587, 11.641], [7.048, 4.171, 8.184], [9.354, 6.094, 11.565], [9.766, 10.467, 7.895], [8.764, 0.576, 10.418], [5.507, 8.194, 10.072], [5.126, 10.303, 11.447], [5.607, 0.793, 12.609], [5.043, 2.692, 9.047], [1.551, 6.296, 12.022], [3.003, 5.303, 5.351], [2.064, 6.485, 7.515], [0.411, 1.175, 12.504], [4.959, 3.315, 19.855], [2.228, 3.208, 9.528], [8.269, 4.418, 16.748], [3.913, 1.186, 6.624], [8.091, 7.108, 11.532], [6.389, 3.521, 9.537], [4.807, 8.202, 12.961], [4.704, 5.375, 13.147], [9.46, 9.825, 6.405], [5.642, 4.4, 10.661], [7.665, 1.368, 8.237], [1.809, 9.397, 6.147], [8.042, 7.735, 10.01], [6.841, 5.403, 7.129], [6.835, 9.361, 8.156], [8.251, 8.208, 12.717], [0.802, 2.788, 10.174], [6.793, 7.977, 9.011], [0.389, 10.054, 5.622], [3.007, 0.001, 5.914], [8.25, 1.788, 11.395], [3.948, 2.685, 5.905], [3.493, 2.945, 8.576], [1.074, 7.456, 8.35], [0.328, 6.162, 5.584], [9.141, 1.09, 8.912], [9.542, 6.713, 6.462], [9.485, 2.017, 12.444], [3.537, 4.511, 7.678], [6.989, 1.485, 12.319], [6.187, 3.184, 17.694], [0.403, 4.051, 11.102], [3.166, 1.264, 8.069], [1.465, 8.93, 7.71], [1.007, 1.39, 10.996], [3.062, 8.577, 11.224], [2.218, 7.992, 5.385], [3.302, 10.285, 14.033], [6.812, 3.951, 16.298], [8.254, 5.712, 6.349], [6.004, -0.073, 13.969], [6.946, 0.243, 7.286], [3.141, 1.488, 13.831], [10.178, 8.435, 23.253], [3.174, 1.938, 21.684], [8.423, 4.342, 23.679], [8.426, 0.528, 22.164], [10.172, 1.94, 21.681], [4.925, 0.528, 22.167], [4.871, 4.758, 18.357], [8.372, 0.803, 19.99], [3.174, 7.186, 21.667], [1.426, 9.58, 23.685], [8.401, 6.033, 20.05], [8.429, 9.584, 23.685], [10.176, 4.659, 21.865], [6.676, 8.437, 23.257], [6.674, 9.913, 21.875], [1.427, 5.774, 22.147], [8.457, 3.346, 19.283], [1.149, 3.276, 19.27], [4.922, 9.584, 23.69], [10.25, 8.72, 17.922], [10.181, 7.186, 21.665], [3.176, 3.191, 23.265], [6.675, 3.195, 23.26], [8.423, 1.898, 23.636], [3.122, 2.258, 19.533], [10.174, 3.192, 23.263], [10.177, 9.913, 21.869], [3.176, 8.895, 18.159], [4.93, 9.866, 18.392], [8.7, 8.432, 14.63], [4.927, 1.896, 23.641], [3.23, 3.632, 18.036], [6.675, 7.381, 19.605], [1.426, 0.527, 22.163], [10.075, 2.108, 19.61], [1.368, 8.535, 19.83], [1.426, 7.138, 23.623], [10.167, 7.33, 19.529], [1.426, 4.336, 23.681], [1.605, 4.966, 18.06], [2.486, 7.098, 14.377], [4.98, 8.569, 19.937], [6.676, 4.66, 21.859], [8.428, 7.144, 23.618], [6.671, 1.939, 21.68], [3.177, 4.656, 21.867], [3.172, 7.448, 19.605], [8.426, 5.777, 22.145], [1.334, 5.211, 16.201], [4.927, 4.34, 23.681], [5.647, 5.166, 16.235], [3.175, 8.435, 23.255], [1.448, 0.811, 20.002], [8.606, 9.974, 18.103], [1.421, 1.893, 23.638], [4.936, 6.021, 20.019], [6.268, 8.375, 17.73], [10.478, 7.637, 14.876], [6.678, 7.189, 21.666], [6.8, 5.96, 18.181], [1.513, 6.048, 19.964], [3.205, 0.91, 18.036], [8.326, 9.996, 15.988], [10.145, 0.803, 18.079], [4.929, 7.143, 23.618], [4.759, 10.262, 16.222], [6.647, 2.117, 19.482], [3.176, 9.911, 21.871], [6.649, 6.398, 11.762], [4.96, 0.791, 19.942], [4.926, 5.775, 22.146], [1.372, 9.946, 18.35], [8.471, 5.002, 18.413], [8.356, 8.558, 19.545], [10.111, 5.756, 18.272], [6.777, 2.844, 15.159], [1.719, 10.139, 16.261], [3.374, 2.034, 15.317], [4.184, 6.758, 14.034], [0.986, 6.092, 14.772], [7.664, 7.193, 15.551], [4.979, 7.67, 15.363], [6.237, 6.94, 16.498], [3.173, 0.64, 16.296], [6.753, 0.596, 17.994], [0.167, 5.05, 13.643], [0.203, 10.202, 13.133], [6.673, 0.913, 15.798], [3.323, 6.161, 18.044], [4.79, 9.281, 14.575], [4.393, 1.843, 12.864], [1.484, 9.097, 14.396]]}, "run_times": ["melt and quench of 2 cells with the learned potential PET-MAD, 64 runs (164 atoms): 2,126 to 6,002 s each on 4 vCPUs (AMD EPYC, Intel Xeon).", "r²SCAN relaxation, 128 runs (164 atoms): 113 to 1,000 s each on 16 vCPUs (AMD EPYC, Intel Xeon).", "HSE06 single point, 4 runs (164 atoms): 379 to 558 s each on 16 vCPUs (AMD EPYC)."]}